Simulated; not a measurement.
{"series": "Guests put into the same voids of amorphous Ti₃₇Al₂₇C₃₆, in which only the guest changes", "guest": "Ta", "host": "amorphous Ti₃₇Al₂₇C₃₆", "what": "One extra Ta atom, put in turn into each cell's roomiest void and the roomiest that lies 4.5 Å or more from that, and the lowest way that was found out of the place in which it comes to rest. That can be the site of a host atom, which it has pushed away. These are single hops, often uphill or with neighbours moving too, and not a path across the film.", "method": "Plane-wave PAW DFT in our DFT code, in neutral cells at the host's own lattice, with a Gaussian smearing of 0.1 eV and no vibrational terms. r²SCAN relaxed the atoms to about 0.025 eV/Å, and ran climbing-image elastic bands to 0.06, at the one k-point (¼, ¼, ¼) and without the program's default test that a top has only one unstable direction. Its energies are single points with a search for lower electronic states, on a shifted 2×2×2 mesh, with a smooth cutoff centred on 510 eV, and are extrapolated to no smearing. PBEsol and RPBE have the same structures, scaled to the host's volume in that functional, with no relaxation or search of their own, so a very low barrier can come out negative. They start from r²SCAN's state, or for a foreign guest from V to Ni afresh, with a moment on it.", "search": "The learned potential PET-MAD-S 1.6 let the guest fall, up to six times, to any lower state that it found within 2 Å or behind a barrier under 0.3 eV. It then pulled it in up to 16 directions until it rested in a well 2 Å or more away, and relaxed up to six of those paths. r²SCAN ran up to four of the lowest. From r²SCAN's start, another learned potential then made bands to up to 32 points around the guest, and r²SCAN ran up to three of the lowest. Where r²SCAN met a lower start, both searches proposed again from there, for up to six rounds in all. r²SCAN's lowest band from the last start that moves the guest 1.8 Å or more is given, with any that ends in a well preferred. In 1 of the voids a like guest's result pointed to a much lower path or site, so its path, or its whole structure with this guest in its place, was tried too, with more rounds from any lower start. ", "definitions": "The solution energy is the cell's with the guest, less the host's and that of an atom of the guest's element. Where the host relaxed to a lower state once the guest was taken out, that state is the reference (host_settled_by_eV). The barrier is the path's top over its start, and the top over the element is the sum of those two. Any settling of the glass along the path counts in its top and end. Where the guest's resting place includes the chief moves of a still lower state, which the same cell reached once a guest was taken out in another run, that one is the reference (host_settled_in_another_run_by_eV). An element's reference is its crystal, relaxed in each functional: body-centred cubic Ta. A rate is (kT/h) exp(−barrier/kT), with that prefactor assumed, for a guest that is already at the start. It ignores the hop back, and so is no rate of diffusion. Neighbours lie within 0.45 Å of the sum of the two covalent radii. Charges and volumes are Bader's, and are null where the program warned of unstable basins at or beside the guest, and for Be, whose charges proved erratic. Moments are Hirshfeld's, and in a host that is otherwise no magnet a small one on the cell alone may be an artefact. atoms_near lists those within 3.6 Å of the guest, by their x, y and z from it in Å. band is at the one k-point, and gives each image's distance of the guest from its start in Å, and its energy in eV. Of the other bands, an unfinished one was usually stopped as too high, so its top is no saddle, and one to no well ends under 0.05 eV below its top. band's_warnings are the program's own codes. estimated_change_at_a_relaxed_volume_eV comes from the pressures and the bulk modulus, and isn't included in any value.", "lab_check": "This missed its check. It rests on three loose measurements of Cu's activation energy, with a mark of 25% on average. The last probably includes the energy of solution, and our mean top over the element is 58% under it. We found no value that we could use for amorphous Ta–N, Ta–Si–N, Ti–Si–N, W–N or a carbide. In 32 scored cases in metallic glasses the same barrier was on average 53% off, and too low in all. So these single hops' barriers and rates shouldn't be taken for those of long-range diffusion. No solution energy was checked.", "known_errors": "Sites differ, so in nitrides and carbides a case's mean solution energy has a standard error of about 0.24 eV (34% of its typical size), and its mean barrier one of 0.23 eV (18%). In other hosts those are 0.16 eV (26%) and 0.18 eV (16%). A missed path leaves a barrier too high, and a missed site leaves a solution energy too high and usually its barrier too low. A settling of the glass that no run exposed counts as binding, and leaves a solution energy too low. The later rounds of the search lowered the first round's top by over 0.1 eV in 161 of 791 voids. In 5% of hops the motion across the top is chiefly the host's, so the barrier of the guest's own step may differ. In 15 cases, a search twice as hard from another seed moved 90 solution energies by a mean of 0.24 eV (31% of their mean size): 22 down and 14 up by over 0.1 eV, and at worst by 2.0. It moved 88 barriers by a mean of 0.29 eV (22% of their mean size): 22 down and 24 up by over 0.1 eV, and at worst by 2.5. It moved those 15 cases' mean barriers by a mean of 0.16 eV (12% of their mean size). Going from the one k-point to the mesh moved 1309 barriers of voids and vacancies by a mean of 0.05 eV (5% of their mean size), and a 3×3×3 mesh then moved 16 voids' barriers by a mean of 0.02 eV (1% of their mean size). VASP's r²SCAN, on the same structures, differed from 23 barriers by a mean of 0.005 eV (0.5% of their mean size). The test of a top's order left 13 voids' barriers unchanged, 12 of them in metallic glasses. Three more, in trial cells of nitrides, gave no comparison, as the repeat found a lower start. No larger cell was tried.", "the_host": {"cells": "3 periodic cells with no surface, chosen from four or five for a low energy and no strong Bragg peak, though so small a cell can be partly ordered or demixed. Learned potentials quenched them from the melt (NEP89, under 1 GPa, at about 8 and 10 K/ps; PET-MAD-S 1.6 at about 200 K/ps). The learned PET-MAD-S 1.6 annealed each briefly and kept whichever of 550 or more local disturbances, swaps of unlike atoms among them, lowered it, and r²SCAN relaxed it to about zero stress. Such a glass can still settle further, and a deposited film can be more porous, less pure or crystalline.", "atoms_in_a_cell": {"Al": 30, "C": 40, "Ti": 40}, "in_r²SCAN_without_spin": {"density_g_cm3": 3.9, "one_cell's_rough_bulk_modulus_GPa": 140, "states_at_the_Fermi_level_per_eV_and_atom": 0.38}}, "over_the_voids": {"solution_energy_eV": {"count": 6, "mean": {"r²SCAN": -0.14, "PBEsol": -0.26, "RPBE": -0.08}, "r²SCAN's_range": [-0.62, 0.37], "r²SCAN's_standard_error": 0.15, "methods'_agreement_beyond_0.05_eV": {"on_each_member's_sign": {"agree": 3, "disagree": 0, "too_close_to_tell": 3}, "on_each_pair's_order": {"agree": 12, "disagree": 1, "too_close_to_tell": 2}}}, "barrier_eV": {"count": 6, "mean": {"r²SCAN": 1.55, "PBEsol": 1.49, "RPBE": 1.44}, "r²SCAN's_range": [1.2, 2.22], "r²SCAN's_standard_error": 0.15, "methods'_agreement_beyond_0.05_eV": {"on_each_member's_sign": {"agree": 6, "disagree": 0}, "on_each_pair's_order": {"agree": 12, "disagree": 2, "too_close_to_tell": 1}}}, "top_over_the_element_eV": {"count": 6, "mean": {"r²SCAN": 1.41, "PBEsol": 1.24, "RPBE": 1.35}, "r²SCAN's_range": [0.89, 1.73], "r²SCAN's_standard_error": 0.14, "methods'_agreement_beyond_0.05_eV": {"on_each_member's_sign": {"agree": 6, "disagree": 0}, "on_each_pair's_order": {"agree": 10, "disagree": 3, "too_close_to_tell": 2}}}}, "voids": [{"cell": 1, "solution_energy_eV": {"r²SCAN": -0.1, "PBEsol": -0.26, "RPBE": 0.0}, "barrier_eV": {"r²SCAN": 1.2, "PBEsol": 0.95, "RPBE": 1.07}, "top_over_the_element_eV": {"r²SCAN": 1.1, "PBEsol": 0.69, "RPBE": 1.06}, "end_over_start_eV": {"r²SCAN": 0.59, "PBEsol": 0.55, "RPBE": 0.54}, "log10_of_the_hop's_rate_per_s": {"100 °C": {"r²SCAN": -3.3, "PBEsol": 0.1, "RPBE": -1.5, "spread": 3.4}, "400 °C": {"r²SCAN": 4.2, "PBEsol": 6.1, "RPBE": 5.2, "spread": 1.9}}, "in_r²SCAN": {"start's_distance_from_the_void_Å": 0.5, "at_the_start": {"neighbours": {"Al": {"count": 6, "shortest_Å": 2.67, "mean_Å": 2.85}, "C": {"count": 2, "shortest_Å": 2.16, "mean_Å": 2.3}, "Ti": {"count": 7, "shortest_Å": 2.85, "mean_Å": 3.25}}, "charge_e": null, "moment_μB": 0.0}, "host_atoms_displaced_over_1_Å_at_the_start": {}, "rise_in_the_cell's_pressure_on_insertion_GPa": 1.08, "estimated_change_at_a_relaxed_volume_eV": {"solution_energy": -0.03, "barrier": 0.02}, "at_the_top": {"neighbours": {"Al": {"count": 6, "shortest_Å": 2.6, "mean_Å": 2.86}, "Ti": {"count": 6, "shortest_Å": 2.73, "mean_Å": 3.16}}, "charge_e": null, "moment_μB": 0.0}, "moving_most_across_the_top": "Al, 3.2 Å from the guest", "at_the_end": {"neighbours": {"Al": {"count": 7, "shortest_Å": 2.59, "mean_Å": 2.82}, "Ti": {"count": 6, "shortest_Å": 2.88, "mean_Å": 3.23}}, "charge_e": null, "moment_μB": 0.0}, "jump_Å": 2.07, "neighbours_left_behind": 7, "other_atoms_that_moved_over_1_Å": ["Al 1.5", "Al 1.4", "Al 1.2", "C 1.1", "Al 1.1"], "band": [[0.0, 0.0], [0.2, 0.04], [0.5, 0.38], [1.0, 0.83], [1.6, 1.12], [1.9, 1.09], [2.1, 0.65]], "other_bands'_tops_eV": ["1.35", "1.35", "2.10", "1.91 (unfinished)"], "moved_with_spin": false, "rise_in_the_cell's_pressure_from_start_to_top_GPa": -0.52}}, {"cell": 1, "solution_energy_eV": {"PBEsol": -0.87, "RPBE": -0.65}, "barrier_eV": {"r²SCAN": 2.22, "PBEsol": 2.35, "RPBE": 2.09}, "top_over_the_element_eV": {"r²SCAN": 1.73, "RPBE": 1.43}, "end_over_start_eV": {"r²SCAN": 1.1, "PBEsol": 1.16, "RPBE": 1.08}, "log10_of_the_hop's_rate_per_s": {"100 °C": {"r²SCAN": -17.1, "PBEsol": -18.8, "RPBE": -15.3, "spread": 3.5}, "400 °C": {"r²SCAN": -3.5, "PBEsol": -4.4, "RPBE": -2.5, "spread": 1.9}}, "host_settled_in_another_run_by_eV": {"r²SCAN": 0.23}, "in_r²SCAN": {"start's_distance_from_the_void_Å": 0.4, "at_the_start": {"neighbours": {"Al": {"count": 4, "shortest_Å": 2.61, "mean_Å": 2.78}, "C": {"count": 5, "shortest_Å": 2.21, "mean_Å": 2.34}, "Ti": {"count": 7, "shortest_Å": 2.84, "mean_Å": 3.12}}, "charge_e": 0.74, "volume_Å³": 16.2, "moment_μB": 0.0, "atoms_near": "C -2.00 -0.47 -0.82; C -0.09 0.99 2.10; C 0.70 1.82 1.29; C 0.47 1.40 -1.90; C -0.20 -1.74 1.70; Al 2.35 -1.15 -0.06; Al -2.56 0.82 0.62; Al 0.43 -2.49 -1.16; Ti 0.07 2.81 -0.44; Ti -1.94 -2.08 0.58; Ti -1.71 1.03 -2.14; Al 2.50 1.56 0.45; Ti 1.60 -0.53 2.48; Ti -1.39 -0.34 2.75; C -1.97 2.64 -0.34; Ti 2.59 0.62 -2.11"}, "host_atoms_displaced_over_1_Å_at_the_start": {"Al": 3, "C": 3, "Ti": 1}, "rise_in_the_cell's_pressure_on_insertion_GPa": 1.58, "estimated_change_at_a_relaxed_volume_eV": {"solution_energy": -0.06, "barrier": -0.29}, "at_the_top": {"neighbours": {"Al": {"count": 5, "shortest_Å": 2.67, "mean_Å": 2.72}, "C": {"count": 3, "shortest_Å": 2.1, "mean_Å": 2.27}, "Ti": {"count": 6, "shortest_Å": 2.73, "mean_Å": 3.19}}, "charge_e": null, "moment_μB": 0.0}, "moving_most_across_the_top": "Al, 2.7 Å from the guest", "at_the_end": {"neighbours": {"Al": {"count": 7, "shortest_Å": 2.68, "mean_Å": 2.92}, "C": {"count": 3, "shortest_Å": 2.16, "mean_Å": 2.21}, "Ti": {"count": 5, "shortest_Å": 2.89, "mean_Å": 3.27}}, "charge_e": null, "moment_μB": 0.0}, "jump_Å": 2.7, "neighbours_left_behind": 8, "other_atoms_that_moved_over_1_Å": ["Al 2.8", "Ti 2.7", "Al 1.9"], "band": [[0.0, 0.0], [0.1, 0.47], [0.2, 1.43], [0.8, 1.85], [1.4, 2.01], [1.8, 2.17], [2.0, 1.71], [2.3, 1.75], [2.5, 1.62], [2.7, 1.33], [2.7, 1.11]], "other_bands'_tops_eV": ["2.19", "2.56 (unfinished)", "2.74 (unfinished)", "2.85 (unfinished)", "3.07 (unfinished)", "4.02 (unfinished)"], "moved_with_spin": false, "rise_in_the_cell's_pressure_from_start_to_top_GPa": 1.99}}, {"cell": 2, "took_the_site_of_a_host_atom": "Al", "solution_energy_eV": {"r²SCAN": 0.0, "PBEsol": 0.19, "RPBE": 0.22}, "barrier_eV": {"r²SCAN": 1.45, "RPBE": 1.39}, "top_over_the_element_eV": {"r²SCAN": 1.45, "PBEsol": 1.36}, "end_over_start_eV": {"r²SCAN": 0.91, "PBEsol": 0.63, "RPBE": 0.75}, "log10_of_the_hop's_rate_per_s": {"100 °C": {"r²SCAN": -6.7, "PBEsol": -2.9, "RPBE": -5.9, "spread": 3.8}, "400 °C": {"r²SCAN": 2.3, "PBEsol": 4.4, "RPBE": 2.7, "spread": 2.1}}, "in_r²SCAN": {"start's_distance_from_the_void_Å": 2.1, "at_the_start": {"neighbours": {"Al": {"count": 8, "shortest_Å": 2.74, "mean_Å": 2.9}, "C": {"count": 1, "shortest_Å": 2.1, "mean_Å": 2.1}, "Ti": {"count": 5, "shortest_Å": 2.98, "mean_Å": 3.22}}, "charge_e": null, "moment_μB": 0.0}, "host_atoms_displaced_over_1_Å_at_the_start": {"Al": 2}, "rise_in_the_cell's_pressure_on_insertion_GPa": 1.25, "estimated_change_at_a_relaxed_volume_eV": {"solution_energy": -0.06, "barrier": 0.05}, "at_the_top": {"neighbours": {"Al": {"count": 8, "shortest_Å": 2.61, "mean_Å": 2.8}, "Ti": {"count": 3, "shortest_Å": 2.79, "mean_Å": 2.96}}, "charge_e": null, "moment_μB": 0.0, "atoms_near": "Al -2.10 0.86 -1.29; Al -0.06 0.40 2.64; Al -1.75 -2.01 -0.43; Al 0.89 -2.06 1.51; Al 0.85 -2.33 -1.28; Ti 1.21 2.44 0.62; Al 0.14 2.02 -2.01; Al -0.54 -0.42 -2.82; Ti 2.31 0.01 -1.91; C 2.75 1.21 -0.20; Ti 2.60 0.19 1.66; Al -1.67 -1.49 2.22; Al -1.70 2.39 1.85; C -2.96 1.84 0.21"}, "moving_most_across_the_top": "the guest", "at_the_end": {"neighbours": {"Al": {"count": 8, "shortest_Å": 2.6, "mean_Å": 2.83}, "C": {"count": 1, "shortest_Å": 2.31, "mean_Å": 2.31}, "Ti": {"count": 3, "shortest_Å": 2.55, "mean_Å": 2.72}}, "charge_e": null, "moment_μB": 0.0}, "jump_Å": 2.06, "neighbours_left_behind": 7, "other_atoms_that_moved_over_1_Å": ["Al 2.4", "Al 1.4"], "band": [[0.0, 0.0], [0.0, 0.11], [0.1, 0.29], [0.1, 0.29], [0.2, 0.65], [0.5, 1.25], [0.7, 1.04], [0.8, 1.42], [1.3], [1.9, 1.29], [2.1, 1.02]], "other_bands'_tops_eV": ["1.81", "1.96 (unfinished)", "2.51 (unfinished)", "3.12 (unfinished)", "3.55 (unfinished)"], "moved_with_spin": false, "rise_in_the_cell's_pressure_from_start_to_top_GPa": -0.9}}, {"cell": 2, "took_the_site_of_a_host_atom": "Al", "solution_energy_eV": {"r²SCAN": 0.37, "PBEsol": 0.35, "RPBE": 0.51}, "barrier_eV": {"r²SCAN": 1.31, "PBEsol": 1.3, "RPBE": 1.25}, "top_over_the_element_eV": {"r²SCAN": 1.67, "PBEsol": 1.65, "RPBE": 1.76}, "end_over_start_eV": {"r²SCAN": 0.91, "PBEsol": 0.91, "RPBE": 0.92}, "log10_of_the_hop's_rate_per_s": {"100 °C": {"r²SCAN": -4.8, "PBEsol": -4.7, "RPBE": -4.0, "spread": 0.8}, "400 °C": {"r²SCAN": 3.4, "PBEsol": 3.4, "RPBE": 3.8, "spread": 0.4}}, "in_r²SCAN": {"start's_distance_from_the_void_Å": 3.0, "at_the_start": {"neighbours": {"Al": {"count": 8, "shortest_Å": 2.64, "mean_Å": 2.8}, "C": {"count": 1, "shortest_Å": 2.04, "mean_Å": 2.04}, "Ti": {"count": 3, "shortest_Å": 3.12, "mean_Å": 3.4}}, "charge_e": null, "moment_μB": 0.0}, "host_atoms_displaced_over_1_Å_at_the_start": {"Al": 8}, "rise_in_the_cell's_pressure_on_insertion_GPa": 0.75, "estimated_change_at_a_relaxed_volume_eV": {"solution_energy": -0.02, "barrier": 0.01}, "at_the_top": {"neighbours": {"Al": {"count": 7, "shortest_Å": 2.52, "mean_Å": 2.74}, "C": {"count": 1, "shortest_Å": 2.2, "mean_Å": 2.2}, "Ti": {"count": 5, "shortest_Å": 3.02, "mean_Å": 3.2}}, "charge_e": null, "moment_μB": 0.0}, "moving_most_across_the_top": "C, 3.2 Å from the guest", "at_the_end": {"neighbours": {"Al": {"count": 6, "shortest_Å": 2.53, "mean_Å": 2.71}, "C": {"count": 2, "shortest_Å": 2.28, "mean_Å": 2.52}, "Ti": {"count": 5, "shortest_Å": 2.6, "mean_Å": 2.97}}, "charge_e": null, "moment_μB": 0.0}, "jump_Å": 2.52, "neighbours_left_behind": 5, "other_atoms_that_moved_over_1_Å": ["Al 2.0", "Al 1.2"], "band": [[0.0, 0.0], [0.3, 0.13], [0.5, 0.29], [0.9, 0.56], [1.4, 0.79], [1.4, 1.0], [1.5], [2.0, 0.91], [2.2, 0.98], [2.4, 1.03], [2.5, 0.91]], "other_bands'_tops_eV": ["1.17", "1.69", "1.69 (unfinished)", "1.83 (unfinished)", "1.94 (unfinished)", "1.98 (unfinished)"], "moved_with_spin": false, "rise_in_the_cell's_pressure_from_start_to_top_GPa": -0.29}}, {"cell": 3, "barrier_eV": {"PBEsol": 1.71, "RPBE": 1.56}, "end_over_start_eV": {"RPBE": 1.52}, "log10_of_the_hop's_rate_per_s": {"100 °C": {"r²SCAN": -8.8, "PBEsol": -10.2, "RPBE": -8.2, "spread": 2.0}, "400 °C": {"r²SCAN": 1.1, "PBEsol": 0.3, "RPBE": 1.5, "spread": 1.2}}, "in_r²SCAN": {"start's_distance_from_the_void_Å": 0.9, "at_the_start": {"neighbours": {"Al": {"count": 6, "shortest_Å": 2.56, "mean_Å": 2.79}, "C": {"count": 3, "shortest_Å": 2.08, "mean_Å": 2.24}, "Ti": {"count": 5, "shortest_Å": 3.13, "mean_Å": 3.26}}, "charge_e": null, "moment_μB": 0.0}, "host_atoms_displaced_over_1_Å_at_the_start": {}, "rise_in_the_cell's_pressure_on_insertion_GPa": 1.15, "estimated_change_at_a_relaxed_volume_eV": {"solution_energy": -0.04, "barrier": -0.02}, "at_the_top": {"neighbours": {"Al": {"count": 7, "shortest_Å": 2.42, "mean_Å": 2.73}, "C": {"count": 3, "shortest_Å": 2.14, "mean_Å": 2.39}, "Ti": {"count": 2, "shortest_Å": 3.24, "mean_Å": 3.28}}, "charge_e": null, "moment_μB": 0.0, "atoms_near": "C -1.03 1.88 -0.16; Al 1.93 1.30 -0.69; C 0.27 2.44 -0.15; Al -1.95 -1.01 1.25; C 2.23 0.37 1.21; Al -0.54 -2.20 -1.36; Al 0.73 0.24 2.58; Al 1.18 -0.45 -2.57; Al 2.74 -1.15 -0.03; Al 0.43 -2.73 1.10; Ti -2.94 1.35 0.12; Ti -0.96 2.51 1.94; C -2.42 0.97 2.17; Al -3.17 -1.29 -1.01"}, "moving_most_across_the_top": "C, 4.1 Å from the guest", "at_the_end": {"neighbours": {"Al": {"count": 8, "shortest_Å": 2.46, "mean_Å": 2.85}, "C": {"count": 3, "shortest_Å": 2.13, "mean_Å": 2.38}, "Ti": {"count": 2, "shortest_Å": 3.12, "mean_Å": 3.15}}, "charge_e": null, "moment_μB": 0.0}, "jump_Å": 2.05, "neighbours_left_behind": 7, "other_atoms_that_moved_over_1_Å": ["Al 1.1"], "band": [[0.0, 0.0], [0.1, 0.43], [0.5, 1.35], [1.2, 1.11], [1.6, 1.57], [1.9, 1.71], [2.0, 1.58]], "other_bands'_tops_eV": ["1.71", "1.85 (unfinished)", "2.22 (unfinished)", "2.34 (unfinished)", "2.91 (unfinished)"], "moved_with_spin": false, "rise_in_the_cell's_pressure_from_start_to_top_GPa": 0.22}}, {"cell": 3, "took_the_site_of_a_host_atom": "Al", "solution_energy_eV": {"r²SCAN": -0.62, "PBEsol": -0.79, "RPBE": -0.59}, "barrier_eV": {"r²SCAN": 1.51, "RPBE": 1.27}, "top_over_the_element_eV": {"r²SCAN": 0.89, "PBEsol": 0.69, "RPBE": 0.69}, "end_over_start_eV": {"r²SCAN": 0.57, "PBEsol": 0.53, "RPBE": 0.44}, "log10_of_the_hop's_rate_per_s": {"100 °C": {"r²SCAN": -7.5, "PBEsol": -7.1, "RPBE": -4.3, "spread": 3.2}, "400 °C": {"r²SCAN": 1.8, "PBEsol": 2.1, "RPBE": 3.6, "spread": 1.8}}, "host_settled_in_another_run_by_eV": {"r²SCAN": 0.24}, "in_r²SCAN": {"start's_distance_from_the_void_Å": 2.0, "at_the_start": {"neighbours": {"Al": {"count": 5, "shortest_Å": 2.74, "mean_Å": 2.89}, "C": {"count": 3, "shortest_Å": 2.23, "mean_Å": 2.25}, "Ti": {"count": 9, "shortest_Å": 2.85, "mean_Å": 3.32}}, "charge_e": null, "moment_μB": 0.0}, "host_atoms_displaced_over_1_Å_at_the_start": {"Al": 5, "C": 5}, "rise_in_the_cell's_pressure_on_insertion_GPa": 1.3, "estimated_change_at_a_relaxed_volume_eV": {"solution_energy": -0.01, "barrier": -0.06}, "at_the_top": {"neighbours": {"Al": {"count": 4, "shortest_Å": 2.74, "mean_Å": 2.81}, "C": {"count": 3, "shortest_Å": 2.11, "mean_Å": 2.16}, "Ti": {"count": 8, "shortest_Å": 2.87, "mean_Å": 3.28}}, "charge_e": null, "moment_μB": 0.0}, "moving_most_across_the_top": "the guest", "at_the_end": {"neighbours": {"Al": {"count": 6, "shortest_Å": 2.74, "mean_Å": 2.95}, "C": {"count": 3, "shortest_Å": 2.12, "mean_Å": 2.19}, "Ti": {"count": 5, "shortest_Å": 2.79, "mean_Å": 2.88}}, "charge_e": null, "moment_μB": 0.0}, "jump_Å": 2.14, "neighbours_left_behind": 8, "other_atoms_that_moved_over_1_Å": ["Al 2.4", "Al 1.9", "Al 1.6"], "band": [[0.0, 0.0], [0.1, 0.51], [0.1, 0.73], [0.4, 0.66], [0.5, 0.8], [0.8, 1.15], [1.2, 1.5], [1.7, 1.18], [1.9, 0.82], [2.0, 0.69], [2.1, 0.56]], "other_bands'_tops_eV": ["1.50", "1.76 (unfinished)", "3.56 (unfinished)", "3.59 (unfinished)"], "moved_with_spin": false, "rise_in_the_cell's_pressure_from_start_to_top_GPa": 0.85}}], "run_times": ["a search for paths on the learned potential PET-MAD-S 1.6 (111 atoms): 4,984 s on 16 vCPUs (AMD EPYC).", "r²SCAN relaxations and elastic bands in our DFT code, for a guest in a void, 8 runs (111 atoms): 737 to 2,085 s each on 16 vCPUs (AMD EPYC 9755, AMD EPYC 9R45, Intel Xeon, Intel Xeon 6975P-C).", "searches for saddles and their ends with a learned potential, and not DFT, 9 runs (111 atoms): 44 to 216 s each on one shared H100.", "r²SCAN relaxations and elastic bands in our DFT code, for a guest in a void, 12 runs (111 atoms): 23 to 95 s each on one H100.", "searches for lower electronic states, and single points in r²SCAN, PBEsol and RPBE, in our DFT code, 4 runs (111 atoms): 69 to 82 s each on one H100.", "a search for paths on the learned potential PET-MAD-S 1.6, 4 runs (111 atoms): 1,519 to 2,554 s each on 4 vCPUs (AMD EPYC, AMD EPYC 9755).", "searches for lower electronic states, and single points in r²SCAN, PBEsol and RPBE, in our DFT code, 2 runs (111 atoms): 2,334 to 3,049 s each on 16 vCPUs (Intel Xeon).", "r²SCAN relaxation of an element's crystal in our DFT code (1 atoms): 11 s on 8 vCPUs (AMD EPYC).", "PBEsol relaxation of an element's crystal in our DFT code (1 atoms): 8 s on 8 vCPUs (AMD EPYC).", "RPBE relaxation of an element's crystal in our DFT code (1 atoms): 9 s on 8 vCPUs (AMD EPYC).", "searches for lower electronic states, and single points in r²SCAN, PBEsol and RPBE, in our DFT code, 3 runs (110 atoms): 23 to 27 s each on one H200."]}